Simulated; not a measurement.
{"molecule": "TiCl4(CO)", "what": "How carbonyltetrachlorotitanium ionises, takes up an electron and breaks into ions, in the gas", "formula": "CCl4OTi", "ligands": {"CO": "carbonyl"}, "about": "Each species is calculated as one molecule in vacuum, in its lowest form found. Molecules are chosen to fill series, and some have never been made.", "series": ["The ions of MCl4(CO), in the gas", "The ions of TiCl4L (L neutral), in the gas", "Ions by the loss of Cl from MCl4(CO), in the gas", "Ions by the loss of Cl from TiCl4L (L neutral), in the gas", "Ions by the loss of CO from MCl4(CO), in the gas", "Ions by the loss of L from TiCl4L (L neutral), in the gas"], "method": {"program": "PySCF 2.15.1, with density fitting. Our own code converges most of its orbitals, by direct minimisation, moves the atoms, and does some of its sums in a faster order.", "structures": "Relaxed in ωB97X-D3(BJ) and def2-TZVP (def2-SVP on C and H past 12 atoms), with core potentials beyond Kr, and with diffuse s and p functions for an anion. Differences of its forces gave the harmonic vibrations. Hirshfeld's charges and spins rest on spherical, spin-restricted Hartree–Fock atoms in their ground configurations, with fractional fillings.", "search": "A neutral's shapes, conformers and spins were searched with the learned potential OrbMol-v2, and then with DFT. Each ion was relaxed in its likely spins, first in def2-SVP, from the neutral's structure, from forms that the potential proposed and, with up to 8 atoms, from stretched and bent ones. It's the lowest form that any start reached, even if its bonds changed. Other isomers weren't searched for, and may lie lower. A second search for TiCl4(CO)⁻ started with a neutral ligand pulled off. For TiCl4(CO)⁻, a low form with other bonds that the search had passed over was then tried in ωB97M-V. Whatever its spin, such a further form is given only if, with the shared terms, it's over 0.05 eV below the first in ωB97M-V, and below it in another functional too.", "energies": "Differences of single points on those structures, with all electrons and scalar relativity (X2C), in x2c-TZVPPall with diffuse s, p and d functions (on H, x2c-TZVPall with a diffuse s). Each electronic state is the lowest found in ωB97X-D3(BJ), and the other methods start from it. Open shells are unrestricted, and so is a singlet where that was found to lower it. The main method is ωB97M-V, whose VV10 term is added after convergence, and B2GP-PLYP is a double hybrid. Each species has the spin that is lowest in ωB97M-V, unless all three other functionals put another lower. PBE0, and r²SCAN more so, tend to spread a hole or an extra electron too widely, which makes such ions too stable. An anion counts only if it holds its electron, in ωB97M-V and at its own structure, since the energy of one that doesn't depends on the basis.", "CCSD(T)": "On BHandHLYP's determinant of the same state, in x2c-QZVPPall with diffuse s to f functions (on H, x2c-TZVPPall with diffuse s and p). The empty orbitals are cut to the natural ones with fillings over about 10⁻⁴, and MP2 adds the rest. The valence is correlated, with the outer core of groups 1 to 12 and the filled d shell of groups 13 and 14. It isn't extrapolated to a complete basis.", "shared_terms": "Every method's value includes the same spin–orbit shift, from two-component X2C with Boettger's screening, in a split-valence basis, with 30% exact and 70% non-collinear Slater exchange, whose spin part is scaled where a transition metal's spin would otherwise change. In tests that scaling itself lowered a state by up to 0.14 eV (2% of an ionisation energy), and which states had it isn't recorded. The shift can also miss much of a degenerate level's lowering, which matters most in small radicals of heavy metals. Adiabatic values and thresholds are for 0 K, with the same unscaled zero-point energies. Vertical ones have none. An affinity is positive where the anion lies below the neutral.", "neutrals_whose_search_was_refined_in_PBE0-D3(BJ)_in_dft": ["TiCl4(CO)", "TiCl4", "CO"]}, "checks_against_measurements": ["On 24 measured vertical ionisation energies of transition metals' compounds (d⁰ and d¹⁰ halides and oxides, metallocenes and two carbonyls), ωB97M-V is off by a mean of 0.22 eV (2.3%), which passes the limit of 5% that was set beforehand, as do its trends. It had no case like this one, so this counts as unchecked.", "On 23 measured adiabatic ionisation energies of transition metals' compounds (small oxides, carbonyls, Cp compounds and three monofluorides), ωB97M-V is off by a mean of 0.22 eV (2.9%), which passes the limit of 5% that was set beforehand, as do its trends. It had no case like this one, so this counts as unchecked.", "On 36 measured adiabatic electron affinities of transition metals' compounds (mostly oxides and carbonyls, with only two halides), ωB97M-V is off by a mean of 0.20 eV (9.8%), which passes the limit of 12% that was set beforehand, as do its trends. It had no case like this one, so this counts as unchecked.", "On 14 measured vertical detachment energies (two thirds of them of metal halides' closed-shell anions), ωB97M-V is off by a mean of 0.13 eV (2.7%), but that is too few to judge. It gave no value for 1 more. Its mean signed error is -2.0%, and its largest is 0.22 eV. Its differences between related molecules are 17% off, and 5 of the 5 that are clearly not zero have the right sign. The other methods' mean errors are PBE0-D3(BJ) 11.1% on 14, r²SCAN-D4 15.0% on 14, B2GP-PLYP-D3(BJ) 5.4% on 14, CCSD(T) 1.2% on 14.", "On 16 measured thresholds of dissociative ionisation (of halomethanes, three hydrides and three carbonyls), ωB97M-V is off by a mean of 0.25 eV (2.1%), which passes the limit of 3% that was set beforehand, as do its trends. It had no case like this one, so this counts as unchecked.", "Vertical affinities and the other thresholds have no check of their own."], "check_of_the_search": "120 of these molecules, of up to 25 atoms, were drawn at random and calculated again from other starts, with twice the search. Of 63 main-group ones, 59 kept their ionisation energies and adiabatic affinity within 0.05 eV (about 0.5% of an ionisation energy), and in 1 a value changed by over 0.2 eV or only one search found the ion. Of 57 with a transition metal, 54 kept their ionisation energies and adiabatic affinity within 0.05 eV (about 0.5% of an ionisation energy), and in none a value changed by over 0.2 eV or only one search found the ion.", "check_in_a_second_code": "Psi4 1.11 repeated ωB97M-V's single points for 56 small molecules drawn at random, from its own first guess and with no search for the electronic state. Of 99 adiabatic ionisation energies and affinities, 88 agree within 0.02 eV (about 0.2% of an ionisation energy, or 1% of an affinity), and 9 differ by over 0.1 eV. In 8 of those Psi4's total energies are the higher, as they would be if it stopped in a higher state. The median difference is 0.3 meV. ", "doubts": ["Some of these results are doubtful; see the notes after them."], "ionisation": {"vertical_ionisation_energy": {"eV": {"ωB97M-V": 11.46, "PBE0-D3(BJ)": 11.11, "r²SCAN-D4": 10.83, "B2GP-PLYP-D3(BJ)": 11.34, "CCSD(T)": 11.44}, "agreement": "They agree on its sign, and span 0.63 eV (5% of ωB97M-V's).", "of_which_eV": {"spin–orbit": -0.03}}, "adiabatic_ionisation_energy": {"eV": {"ωB97M-V": 10.47, "PBE0-D3(BJ)": 10.26, "r²SCAN-D4": 10.22, "B2GP-PLYP-D3(BJ)": 10.38, "CCSD(T)": 10.47}, "agreement": "They agree on its sign, and span 0.25 eV (2% of ωB97M-V's).", "of_which_eV": {"zero-point": 0.02, "spin–orbit": 0.0}}, "the_ion's_relaxation_from_the_neutral's_structure_in_ωB97M-V_eV": -1.04, "the_orbital_that_is_emptied_in_ωB97M-V": {"percent_on": {"Cl 3p": 98}, "rms_radius_Å": 2.1, "without_that_electron_it_is_a": "doublet"}}, "attachment": {"vertical_electron_affinity": {"eV": {"ωB97M-V": 2.59, "PBE0-D3(BJ)": 2.37, "r²SCAN-D4": 1.98, "B2GP-PLYP-D3(BJ)": 2.14, "CCSD(T)": 2.28}, "agreement": "They agree on its sign, and span 0.61 eV (24% of ωB97M-V's).", "of_which_eV": {"spin–orbit": 0.0}}, "adiabatic_electron_affinity": {"eV": {"ωB97M-V": 3.21, "PBE0-D3(BJ)": 2.98, "r²SCAN-D4": 2.69, "B2GP-PLYP-D3(BJ)": 2.73, "CCSD(T)": 2.84}, "agreement": "They agree on its sign, and span 0.52 eV (16% of ωB97M-V's).", "of_which_eV": {"zero-point": 0.02, "spin–orbit": 0.0}}, "anion's_vertical_detachment_energy": {"eV": {"ωB97M-V": 3.66, "PBE0-D3(BJ)": 3.37, "r²SCAN-D4": 2.95, "B2GP-PLYP-D3(BJ)": 3.1, "CCSD(T)": 3.26}, "agreement": "They agree on its sign, and span 0.71 eV (19% of ωB97M-V's).", "of_which_eV": {"spin–orbit": 0.0}}, "the_ion's_relaxation_from_the_neutral's_structure_in_ωB97M-V_eV": -0.6, "the_extra_electron's_orbital_in_the_relaxed_anion_in_ωB97M-V": {"percent_on": {"Ti 3d": 73, "Cl 3p": 19, "beyond the free atoms' filled and partly filled shells": 8}, "rms_radius_Å": 1.4, "without_that_electron_it_is_a": "singlet"}}, "breaking": {"a_threshold_is": "The least energy that an electron has to bring, for two parts at rest in their lowest forms. An ion can appear later than that, since no barrier or rate of breaking is calculated, and attachment happens only at the molecule's resonances, which aren't calculated either. A negative threshold means that the step gives out energy. To break a bond into neutrals or an ion pair, an electron usually has to excite the molecule first, which can take several eV more than the energy given. Only the breaks that are listed were calculated, and another, such as one within a ligand or the loss of H2 or HX, may need less.", "breaks": [{"parts": [{"species": "TiCl3(CO)", "name": "carbonyltrichlorotitanium", "spins": {"TiCl3(CO)": "doublet", "TiCl3(CO)⁺": "singlet", "TiCl3(CO)⁻": "triplet"}, "in_ωB97M-V_eV": {"adiabatic ionisation energy": 8.32, "adiabatic electron affinity": 2.71}}, {"species": "Cl", "name": "chlorine atom", "spins": {"Cl": "doublet", "Cl⁺": "triplet", "Cl⁻": "singlet"}, "in_ωB97M-V_eV": {"adiabatic ionisation energy": 12.99, "adiabatic electron affinity": 3.59}}], "thresholds": [{"bond dissociation energy at 0 K": "TiCl4(CO) → TiCl3(CO) + Cl", "eV": {"ωB97M-V": 3.13, "PBE0-D3(BJ)": 3.25, "r²SCAN-D4": 3.54, "B2GP-PLYP-D3(BJ)": 3.54, "CCSD(T)": 3.44}, "agreement": "They agree on its sign, and span 0.41 eV (13% of ωB97M-V's).", "of_which_eV": {"zero-point": -0.05, "spin–orbit": -0.04}}, {"dissociative ionisation": "e⁻ + TiCl4(CO) → TiCl3(CO)⁺ + Cl + 2 e⁻", "eV": {"ωB97M-V": 11.44, "PBE0-D3(BJ)": 11.41, "r²SCAN-D4": 11.45, "B2GP-PLYP-D3(BJ)": 11.35, "CCSD(T)": 11.37}, "agreement": "They agree on its sign, and span 0.10 eV (1% of ωB97M-V's).", "of_which_eV": {"zero-point": -0.01, "spin–orbit": -0.04}, "dissociation_energy_of_TiCl4(CO)⁺_into_these_in_ωB97M-V_eV": 0.97}, {"dissociative ionisation": "e⁻ + TiCl4(CO) → TiCl3(CO) + Cl⁺ + 2 e⁻", "eV": {"ωB97M-V": 16.11, "PBE0-D3(BJ)": 16.22, "r²SCAN-D4": 16.57, "B2GP-PLYP-D3(BJ)": 16.43, "CCSD(T)": 16.34}, "agreement": "They agree on its sign, and span 0.46 eV (3% of ωB97M-V's).", "of_which_eV": {"zero-point": -0.05, "spin–orbit": -0.01}, "dissociation_energy_of_TiCl4(CO)⁺_into_these_in_ωB97M-V_eV": 5.64}, {"dissociative attachment": "e⁻ + TiCl4(CO) → TiCl3(CO)⁻ + Cl", "eV": {"ωB97M-V": 0.42, "PBE0-D3(BJ)": 0.45, "r²SCAN-D4": 0.67, "B2GP-PLYP-D3(BJ)": 0.91, "CCSD(T)": 0.84}, "agreement": "They agree on its sign, and span 0.49 eV (117% of ωB97M-V's).", "of_which_eV": {"zero-point": -0.06, "spin–orbit": -0.04}, "dissociation_energy_of_TiCl4(CO)⁻_into_these_in_ωB97M-V_eV": 3.62}, {"dissociative attachment": "e⁻ + TiCl4(CO) → TiCl3(CO) + Cl⁻", "eV": {"ωB97M-V": -0.46, "PBE0-D3(BJ)": -0.27, "r²SCAN-D4": -0.03, "B2GP-PLYP-D3(BJ)": 0.03, "CCSD(T)": -0.08}, "agreement": "They leave its sign open, as one is within 0.05 eV of zero, and span 0.49 eV (107% of ωB97M-V's).", "of_which_eV": {"zero-point": -0.05, "spin–orbit": 0.0}, "dissociation_energy_of_TiCl4(CO)⁻_into_these_in_ωB97M-V_eV": 2.75}, {"ion pair": "e⁻ + TiCl4(CO) → TiCl3(CO)⁺ + Cl⁻ + e⁻", "eV": {"ωB97M-V": 7.86, "PBE0-D3(BJ)": 7.89, "r²SCAN-D4": 7.88, "B2GP-PLYP-D3(BJ)": 7.84, "CCSD(T)": 7.84}, "agreement": "They agree on its sign, and span 0.05 eV (1% of ωB97M-V's).", "of_which_eV": {"zero-point": -0.01, "spin–orbit": 0.0}}]}, {"parts": [{"species": "TiCl4", "name": "titanium tetrachloride", "spins": {"TiCl4": "singlet", "TiCl4⁺": "doublet", "TiCl4⁻": "doublet"}, "in_ωB97M-V_eV": {"adiabatic ionisation energy": 11.32, "adiabatic electron affinity": 3.11}}, {"species": "CO", "name": "carbon monoxide", "spins": {"CO": "singlet", "CO⁺": "doublet"}, "in_ωB97M-V_eV": {"adiabatic ionisation energy": 14.21}, "notes": ["No form of CO⁻ was found that holds its electron and lies less than 1 eV above CO, in ωB97X-D3(BJ) and without zero-point energy."]}], "thresholds": [{"bond dissociation energy at 0 K": "TiCl4(CO) → TiCl4 + CO", "eV": {"ωB97M-V": -0.01, "PBE0-D3(BJ)": 0.04, "r²SCAN-D4": 0.03, "B2GP-PLYP-D3(BJ)": 0.02, "CCSD(T)": -0.01}, "agreement": "They leave its sign open, as one is within 0.05 eV of zero, and span 0.05 eV.", "of_which_eV": {"zero-point": -0.04, "spin–orbit": 0.0}}, {"dissociative ionisation": "e⁻ + TiCl4(CO) → TiCl4⁺ + CO + 2 e⁻", "eV": {"ωB97M-V": 11.3, "PBE0-D3(BJ)": 11.19, "r²SCAN-D4": 11.14, "B2GP-PLYP-D3(BJ)": 11.31, "CCSD(T)": 11.37}, "agreement": "They agree on its sign, and span 0.23 eV (2% of ωB97M-V's).", "of_which_eV": {"zero-point": -0.05, "spin–orbit": 0.0}, "dissociation_energy_of_TiCl4(CO)⁺_into_these_in_ωB97M-V_eV": 0.83}, {"dissociative ionisation": "e⁻ + TiCl4(CO) → TiCl4 + CO⁺ + 2 e⁻", "eV": {"ωB97M-V": 14.2, "PBE0-D3(BJ)": 14.02, "r²SCAN-D4": 13.86, "B2GP-PLYP-D3(BJ)": 14.05, "CCSD(T)": 13.99}, "agreement": "They agree on its sign, and span 0.34 eV (2% of ωB97M-V's).", "of_which_eV": {"zero-point": -0.04, "spin–orbit": 0.0}, "dissociation_energy_of_TiCl4(CO)⁺_into_these_in_ωB97M-V_eV": 3.73}, {"dissociative attachment": "e⁻ + TiCl4(CO) → TiCl4⁻ + CO", "eV": {"ωB97M-V": -3.12, "PBE0-D3(BJ)": -2.79, "r²SCAN-D4": -2.42, "B2GP-PLYP-D3(BJ)": -2.62, "CCSD(T)": -2.74}, "agreement": "They agree on its sign, and span 0.70 eV (22% of ωB97M-V's).", "of_which_eV": {"zero-point": -0.08, "spin–orbit": 0.0}, "dissociation_energy_of_TiCl4(CO)⁻_into_these_in_ωB97M-V_eV": 0.09}, {"ion pair": "e⁻ + TiCl4(CO) → TiCl4⁻ + CO⁺ + e⁻", "eV": {"ωB97M-V": 11.09, "PBE0-D3(BJ)": 11.18, "r²SCAN-D4": 11.41, "B2GP-PLYP-D3(BJ)": 11.41, "CCSD(T)": 11.26}, "agreement": "They agree on its sign, and span 0.32 eV (3% of ωB97M-V's).", "of_which_eV": {"zero-point": -0.08, "spin–orbit": 0.0}}]}], "notes": ["In ωB97M-V the lowest dissociative ionisation here is e⁻ + TiCl4(CO) → TiCl4⁺ + CO + 2 e⁻, at 11.30 eV. It's the lowest in the other methods too.", "In ωB97M-V the lowest dissociative attachment here is e⁻ + TiCl4(CO) → TiCl4⁻ + CO, at -3.12 eV. It's the lowest in the other methods too."]}, "structures": [{"species": "TiCl4(CO)", "spin": "singlet", "in_ωB97X-D3(BJ)": {"parts": [{"part": "Ti", "count": 1, "Hirshfeld_charge_e": 0.39}, {"part": "Cl", "count": 3, "distances_Å": {"Ti–Cl": 2.18}, "Hirshfeld_charge_e": -0.12}, {"part": "Cl", "count": 1, "distances_Å": {"Ti–Cl": 2.159}, "Hirshfeld_charge_e": -0.11}, {"part": "CO", "count": 1, "distances_Å": {"Ti–C": 2.693}, "Hirshfeld_charge_e": 0.1}], "angles_degrees": {"C–Ti–Cl": [79, 180], "Cl–Ti–Cl": [101, 116]}, "zero_point_energy_eV": 0.346, "harmonic_wavenumbers_cm⁻¹": "47 48 85 97 98 152 153 174 284 284 392 480 506 506 2277", "atoms_Å": "Ti 0.000 0.000 0.000; Cl 2.152 0.061 -0.342; Cl -1.264 0.333 -1.745; Cl -0.709 -1.480 1.435; Cl -0.304 1.833 1.098; C 0.380 -2.286 -1.372; O 0.537 -3.238 -1.946"}}, {"species": "TiCl4(CO)⁺", "spin": "doublet", "⟨S²⟩_in_ωB97M-V": 0.76, "starts_relaxed": {"by the learned potential": 17, "by DFT": 7}, "in_ωB97X-D3(BJ)": {"parts": [{"part": "Ti", "count": 1, "Hirshfeld_charge_e": 0.46, "Hirshfeld_spin": 0.0}, {"part": "Cl", "count": 2, "distances_Å": {"Ti–Cl": 2.112}, "Hirshfeld_charge_e": 0.03, "Hirshfeld_spin": 0.0}, {"part": "Cl", "count": 1, "distances_Å": {"Ti–Cl": 2.303}, "Hirshfeld_charge_e": 0.11, "Hirshfeld_spin": 0.49}, {"part": "Cl", "count": 1, "distances_Å": {"Ti–Cl": 2.279}, "Hirshfeld_charge_e": 0.13, "Hirshfeld_spin": 0.5}, {"part": "CO", "count": 1, "distances_Å": {"Ti–C": 2.295}, "Hirshfeld_charge_e": 0.25, "Hirshfeld_spin": 0.0}], "angles_degrees": {"C–Ti–Cl": [82, 90, 150], "Cl–Ti–Cl": [68, 106, 113, 123]}, "zero_point_energy_eV": 0.368, "harmonic_wavenumbers_cm⁻¹": "43 73 84 117 119 125 243 249 325 331 352 406 539 572 2357", "atoms_Å": "Ti 0.000 0.000 0.000; Cl 2.072 0.409 -0.015; Cl -1.415 0.561 -1.728; Cl -0.578 -1.224 1.621; Cl -1.030 2.005 0.334; C 0.351 -1.862 -1.293; O 0.543 -2.775 -1.901"}}, {"species": "TiCl4(CO)⁻", "spin": "doublet", "⟨S²⟩_in_ωB97M-V": 0.75, "starts_relaxed": {"by the learned potential": 17, "by DFT": 8}, "in_ωB97X-D3(BJ)": {"parts": [{"part": "Ti", "count": 1, "Hirshfeld_charge_e": 0.22, "Hirshfeld_spin": 0.87}, {"part": "Cl", "count": 3, "distances_Å": {"Ti–Cl": 2.311}, "Hirshfeld_charge_e": -0.31, "Hirshfeld_spin": 0.03}, {"part": "Cl", "count": 1, "distances_Å": {"Ti–Cl": 2.299}, "Hirshfeld_charge_e": -0.34, "Hirshfeld_spin": 0.03}, {"part": "CO", "count": 1, "distances_Å": {"Ti–C": 2.359}, "Hirshfeld_charge_e": 0.05, "Hirshfeld_spin": 0.02}], "angles_degrees": {"C–Ti–Cl": [78, 81, 175], "Cl–Ti–Cl": [97, 102, 109, 120, 121]}, "zero_point_energy_eV": 0.325, "harmonic_wavenumbers_cm⁻¹": "27 57 68 89 117 125 147 175 312 350 366 372 383 410 2238", "atoms_Å": "Ti 0.000 0.000 0.000; Cl 2.250 0.211 -0.486; Cl -1.220 0.466 -1.907; Cl -0.761 -1.570 1.525; Cl -0.378 1.866 1.289; C 0.332 -2.024 -1.165; O 0.486 -2.997 -1.709"}}], "notes_on_the_results": {"doubts": ["ωB97M-V is 0.42 eV from CCSD(T) for e⁻ + TiCl4(CO) → TiCl3(CO)⁻ + Cl (and over 0.35 eV for the adiabatic electron affinity, the anion's vertical detachment energy and 2 more thresholds), so the main value is unsure.", "CCSD(T) is unsure, since its triples move it by 0.82 eV for the anion's vertical detachment energy (and over 0.6 eV for the vertical electron affinity, the adiabatic electron affinity and 6 thresholds)."]}, "run_times": ["ωB97X-D3(BJ) relaxations of a neutral species, with its vibrations, and its single points in four functionals and with spin–orbit coupling, and its ions at that structure, its Hartree–Fock orbitals and its dipole in small fields, in PySCF, 2 runs (6 to 7 atoms): 1,011 to 1,391 s each on 8 vCPUs (AMD EPYC, Intel Xeon).", "CCSD(T) in a quadruple-zeta basis, in PySCF, 6 runs (7 atoms): 711 to 11,443 s each on 32 vCPUs (AMD EPYC).", "search over the ions' shapes, conformers and spins, with the learned potential OrbMol-v2, 3 runs (5 to 7 atoms): 18 to 27 s each on 4 vCPUs (AMD EPYC, Intel Xeon).", "ωB97X-D3(BJ) relaxations of a cation, with its vibrations, and its single points in four functionals and with spin–orbit coupling, in PySCF, 2 runs (6 to 7 atoms): 453 to 1,276 s each on 8 vCPUs (Intel Xeon).", "ωB97X-D3(BJ) relaxations of an anion, with its vibrations, and its single points in four functionals and with spin–orbit coupling, in PySCF, 2 runs (6 to 7 atoms): 1,489 to 2,412 s each on 8 vCPUs (AMD EPYC).", "ωB97X-D3(BJ) relaxations of an anion, with its vibrations, and its single points in four functionals and with spin–orbit coupling, in PySCF (7 atoms): 1,204 s on 16 vCPUs (Intel Xeon).", "ωB97X-D3(BJ) relaxations of an anion, with its vibrations, and its single points in four functionals and with spin–orbit coupling, in PySCF, 3 runs (1 to 7 atoms): 13 to 1,055 s each on 4 vCPUs (AMD EPYC).", "search over shapes, conformers and spins, with the learned potential OrbMol-v2 (6 atoms): 24 s on 4 vCPUs (AMD EPYC).", "CCSD(T) in a quadruple-zeta basis, in PySCF, 12 runs (5 to 6 atoms): 340 to 4,617 s each on 16 vCPUs (AMD EPYC, Intel Xeon).", "ωB97X-D3(BJ) relaxations of a neutral species, with its vibrations, and its single points in four functionals and with spin–orbit coupling, and its ions at that structure, its Hartree–Fock orbitals and its dipole in small fields, in PySCF, 3 runs (1 to 5 atoms): 20 to 949 s each on 4 vCPUs (AMD EPYC).", "CCSD(T) in a quadruple-zeta basis, in PySCF, 5 runs (1 to 2 atoms): 6 to 11 s each on 4 vCPUs (AMD EPYC).", "ωB97X-D3(BJ) relaxations of a cation, with its vibrations, and its single points in four functionals and with spin–orbit coupling, in PySCF, 3 runs (1 to 5 atoms): 14 to 851 s each on 4 vCPUs (AMD EPYC).", "ωB97X-D3(BJ) relaxations of an anion, in PySCF (2 atoms): 14 s on 4 vCPUs (AMD EPYC)."]}